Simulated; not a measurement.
{"formula": "ScAl3C3", "space_group": "P6_3/mmc", "property": "point defect", "of": {"defect": "Sc vacancy"}, "method": {"name": "HSE06 supercell at one k-point, with the atoms held where r²SCAN left them after a search in PBEsol, and corrected for its size", "program": "VASP 6.6.1, with our DFT code for the band gap and the permittivities, and pydefect 0.10.1 for the correction", "known_error": "This sort of defect wasn't checked systematically, but donors' levels deeper than 0.1 eV were 0.3 eV from measured ones on average, and anion vacancies' 0.5 eV."}, "notes": ["Charges from +1 to −3 were calculated, in a supercell of 126 atoms whose images lie 10.0 Å apart. There, at one mean-value k-point, away from Γ, VASP relaxed 18 defect structures with PBEsol, and then, with r²SCAN, the best at each charge that the defect held. A relaxation stops, often at its first step in the second functional, once it is predicted to gain under 4 meV more in the first or 8 meV in the second, and that gain is counted. One that runs out of steps may have up to 50 meV left. The size correction (after Kumagai and Oba) uses a static permittivity of 22 to over 200 by axis.", "At a charge of −1 or above, the vacancy's holes can bond the anions around it in many ways. So further starting structures brought those anions together, or moved one towards the empty site. The most promising new structures, if any, were also relaxed in r²SCAN, and count where it finds them clearly lower. A still lower one isn't ruled out.", "A shallow level's depth isn't the hybrid's own, since the model takes its mass and permittivity from the study in r²SCAN.", "The remaining notes are on the crystal's structure and ground state.", "In an intermetallic compound, boride, carbide or silicide of a transition metal, the gap in r²SCAN can be too wide as well as too narrow."], "caution": "Some of these results are doubtful; see the notes after them.", "structure": {"cell": {"a": 3.346, "c": 16.722}, "sites": [["Sc", "2a", 0, 0, 0], ["Al", "2c", "1/3", "2/3", 0.25], ["Al", "4f", "1/3", "2/3", 0.6295], ["C", "2d", "1/3", "2/3", 0.75], ["C", "4f", "1/3", "2/3", 0.0869]], "relaxed_in": "r²SCAN", "starting_structure": "a measured one from the Crystallography Open Database"}, "values": {"host_band_gap_eV": 0.74, "stable_charges": [0, -1, -2, -3], "transition_levels": [{"charges": "0/-1", "above_valence_band_eV": 0.0, "below_conduction_band_eV": 0.74, "kind": "shallow acceptor"}, {"charges": "-1/-2", "above_valence_band_eV": 0.0, "below_conduction_band_eV": 0.74, "kind": "shallow acceptor"}, {"charges": "-2/-3", "above_valence_band_eV": 0.01, "below_conduction_band_eV": 0.73, "kind": "shallow acceptor"}]}, "ground_state": {"method": "r²SCAN", "program": "our DFT code", "energy_above_hull_meV_per_atom": 0, "magnetic_order": "none"}, "notes_on_the_results": {"notes": ["VASP then ran HSE06 on two of the defect's structures and on the perfect cell, with the atoms held. Those are the states that were stable in r²SCAN or might become so, and the hybrid hasn't tested any other charge. The valence-band top is the perfect cell's highest level, moved by r²SCAN's step from its k-point to the true top, and the gap of 0.7 eV is HSE06's by our DFT code.", "As the Fermi level rises through the gap, the defect's charge goes from 0 to −1, then −2, then −3. (0/−1) is shallow: no deeper state of its hole was found, and a hydrogen-like model with a calculated band mass of 0.34 free-electron masses binds it by under 0.01 eV. (−1/−2) is shallow: no deeper state of its hole was found, and a hydrogen-like model with a calculated band mass of 0.34 free-electron masses binds it by under 0.01 eV. (−2/−3) is shallow: no deeper state of its hole was found, and a hydrogen-like model with a calculated band mass of 0.34 free-electron masses binds it by roughly 0.015 eV. No positive state was found to be stable in the gap.", "Counting from the valence-band top, the study from r²SCAN's energies, in the same gap, has (0/−1) shallow, under 0.01 eV from the valence-band top by a hydrogen-like model; (−1/−2) shallow, under 0.01 eV from the valence-band top by a hydrogen-like model; (−2/−3) shallow, about 0.015 eV from the valence-band top by a hydrogen-like model.", "At a charge of −3, its 6 nearest C (at first 2.42 Å away) move about 0.15 Å outwards, and its 6 nearest Al (at first 2.90 Å away) move about 0.15 Å inwards.", "In HSE06 some of the charge is in a band at a charge of −2, so that state is left out.", "These further numbers aren't settled. A state at a charge of −2 isn't counted, since some of the charge is in a band. If it is counted, then by HSE06's own states, at −2 and −3, (−2/−3) lies 0.38 eV inside the valence band. The energy of so spread a hole depends on the cell. At its one k-point, the perfect crystal's highest filled level lies 0.60 eV below the valence-band top, and the hole gains up to 0.09 eV by exchange with itself."]}, "run_times": {"this_property": ["Our DFT code, r²SCAN single point (14 atoms, 98 k-points): 6 s on 4 vCPUs (AMD EPYC).", "Our DFT code, HSE06 single point (14 atoms, 128 k-points): 22 s on 16 vCPUs (AMD EPYC).", "Our DFT code, r²SCAN single point with band energies (14 atoms, 162 k-points, bands at 4 k-points): 6 s on 4 vCPUs (AMD EPYC).", "Our DFT code, r²SCAN DFPT Γ-point phonons, permittivity and Born charges with their ground state (14 atoms, 128 k-points, 363-point k-mesh for the density and further k-points of its own for the field's response): 25 s on 16 vCPUs (AMD EPYC).", "Our DFT code, r²SCAN DFPT Γ-point phonons with their ground state (14 atoms, 507 k-points): 32 s on 16 vCPUs (AMD EPYC).", "pydefect, finite-size charge corrections, 25 runs: 3 to 9 s each on 4 vCPUs, summing to 2.1 min.", "Its runs, timed or not, include those on the perfect crystal, and the semilocal search for the defect's structures."]}}